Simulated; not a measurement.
{"formula": "Ge7Si9", "space_group": "P1", "property": "relaxed structure and formation energy", "method": {"name": "r²SCAN", "program": "dft", "known_error": "On alloys and other crystals with few anions or none in our tests, it missed measured formation enthalpies by 0.05 eV per atom and volumes by 1.5% on average. Its competing phases and elements may have used any of our builds. Put on one zero, their energies agreed within 0.13 meV per atom in nine of ten, but about one magnetic run in fifty ended in another state."}, "notes": ["A learned potential took the relaxation's first steps, and DFT finished it. No distortion of lower symmetry was looked for, except any that an order of spins or orbitals brings, so the crystal may be unstable against one.", "The hull is built from a list of measured and predicted phases of these elements, in the same method. Most of those were relaxed by a learned potential and then loosely by DFT, which in a few left the potential's cell as it was.", "A label such as Ge1 counts that element's sites, in the structure's order.", "The formation energy is relative to diamond Ge and diamond Si.", "Our list of phases has no other structure of this formula, so none was compared."], "values": {"formation_energy_eV_per_atom": 0.009, "energy_above_hull_meV_per_atom": 9, "cohesive_energy_eV_per_atom": 4.31, "band_gap_eV": 0.72, "gap_is_direct": false, "least_direct_gap_eV": 0.85, "density_g_per_cm3": 3.73, "volume_Å3_per_atom": 21.2, "magnetic_order": "none", "dimensions_of_bonding": 3, "is_polar": true, "nearest_neighbours_Å": {"Si–Si": 2.35, "Ge–Si": 2.38}, "neighbours": {"Ge1, Ge2, Ge4, Ge9, Ge12 and Ge13": "2 Si at 2.38 to 2.41 Å and 2 Ge at 2.43 to 2.45 Å", "Ge3 and Ge14": "4 Si at 2.40 to 2.42 Å [tetrahedron]", "Ge5, Ge6 and Ge10": "1 Si at 2.39 to 2.40 Å and 3 Ge at 2.43 to 2.44 Å", "Ge7, Ge8 and Ge11": "3 Si at 2.39 to 2.41 Å and 1 Ge at 2.44 Å", "Si1, Si6, Si7, Si8, Si9, Si13 and Si15": "3 Si at 2.35 to 2.38 Å and 1 Ge at 2.39 to 2.42 Å", "Si2, Si3, Si4, Si12, Si14 and Si18": "2 Si at 2.35 to 2.37 Å and 2 Ge at 2.39 to 2.41 Å", "Si5, Si10 and Si17": "1 Si at 2.36 Å and 3 Ge at 2.39 to 2.41 Å", "Si11": "4 Ge (1 at 2.38 and 3 at 2.39 Å) [tetrahedron]", "Si16": "4 Si (3 at 2.37 and 1 at 2.38 Å) [tetrahedron]"}, "lowest_mixture_of_other_formulas": [{"formula": "Si", "share_of_atoms": 0.562}, {"formula": "Ge", "share_of_atoms": 0.438}], "energy_above_that_mixture_meV_per_atom": 9}, "structure": {"cell": {"a": 6.78, "b": 7.827, "c": 13.557, "alpha": 90.01, "beta": 99.57, "gamma": 106.76}, "sites": [["Ge", "1a", 0, 0, 0], ["Ge", "1a", 0.0015, 0.2531, 0.2555], ["Ge", "1a", 0.1215, 0.5346, 0.8435], ["Ge", "1a", 0.1258, 0.2879, 0.0949], ["Ge", "1a", 0.4923, 0.8747, 0.1268], ["Ge", "1a", 0.4906, 0.127, 0.874], ["Ge", "1a", 0.4923, 0.8735, 0.6248], ["Ge", "1a", 0.4969, 0.6277, 0.3798], ["Ge", "1a", 0.6184, 0.1606, 0.2229], ["Ge", "1a", 0.6187, 0.9049, 0.9677], ["Ge", "1a", 0.6229, 0.412, 0.9706], ["Ge", "1a", 0.6242, 0.1624, 0.7174], ["Ge", "1a", 0.6278, 0.6572, 0.2218], ["Ge", "1a", 0.993, 0.5011, 0.5024], ["Si", "1a", 0.003, 0.7542, 0.253], ["Si", "1a", 0.1157, 0.0312, 0.8411], ["Si", "1a", 0.1154, 0.7848, 0.5952], ["Si", "1a", 0.1186, 0.7798, 0.0965], ["Si", "1a", 0.1218, 0.5375, 0.3464], ["Si", "1a", 0.1242, 0.0302, 0.3485], ["Si", "1a", 0.1238, 0.2815, 0.5957], ["Si", "1a", 0.494, 0.1265, 0.3802], ["Si", "1a", 0.494, 0.3795, 0.6253], ["Si", "1a", 0.4971, 0.6265, 0.873], ["Si", "1a", 0.4998, 0.3795, 0.127], ["Si", "1a", 0.6166, 0.4047, 0.4721], ["Si", "1a", 0.621, 0.6556, 0.7192], ["Si", "1a", 0.6255, 0.9124, 0.4704], ["Si", "1a", 0.9918, 0.7533, 0.7489], ["Si", "1a", 0.9965, 0.0027, 0.5023], ["Si", "1a", 0.9983, 0.5058, 0.0015], ["Si", "1a", 0.9989, 0.2509, 0.7496]], "relaxed_in": "r²SCAN", "before_relaxation": {"source": "a calculated one from the Open Quantum Materials Database", "space_group": "P1", "cell": {"a": 6.827, "b": 7.883, "c": 13.653, "alpha": 90.01, "beta": 99.58, "gamma": 106.78}, "sites": [["Ge", "1a", 0, 0, 0], ["Ge", "1a", 0.0005, 0.2538, 0.2552], ["Ge", "1a", 0.1212, 0.5357, 0.8441], ["Ge", "1a", 0.1245, 0.2894, 0.0943], ["Ge", "1a", 0.489, 0.8751, 0.1265], ["Ge", "1a", 0.4898, 0.1281, 0.875], ["Ge", "1a", 0.4936, 0.874, 0.625], ["Ge", "1a", 0.4953, 0.6281, 0.3793], ["Ge", "1a", 0.616, 0.1622, 0.2225], ["Ge", "1a", 0.6182, 0.9048, 0.9679], ["Ge", "1a", 0.6226, 0.4142, 0.9714], ["Ge", "1a", 0.6245, 0.1647, 0.7178], ["Ge", "1a", 0.6263, 0.6572, 0.2209], ["Ge", "1a", 0.9936, 0.5026, 0.5024], ["Si", "1a", 0.0015, 0.7554, 0.2522], ["Si", "1a", 0.115, 0.0321, 0.8412], ["Si", "1a", 0.1148, 0.7871, 0.5956], ["Si", "1a", 0.1165, 0.7797, 0.0969], ["Si", "1a", 0.1199, 0.5394, 0.3451], ["Si", "1a", 0.1237, 0.0302, 0.3483], ["Si", "1a", 0.1241, 0.2815, 0.596], ["Si", "1a", 0.4923, 0.1275, 0.38], ["Si", "1a", 0.4939, 0.3815, 0.6252], ["Si", "1a", 0.4967, 0.627, 0.8731], ["Si", "1a", 0.4975, 0.3802, 0.1264], ["Si", "1a", 0.6157, 0.4048, 0.4721], ["Si", "1a", 0.6224, 0.6558, 0.7202], ["Si", "1a", 0.6254, 0.9143, 0.4696], ["Si", "1a", 0.9923, 0.7554, 0.7494], ["Si", "1a", 0.9962, 0.0036, 0.5018], ["Si", "1a", 0.9973, 0.5079, 0.0022], ["Si", "1a", 0.9997, 0.2513, 0.7501]]}}, "notes_on_the_results": {"notes": ["No moments survive from a start with parallel spins.", "The band gap is indirect, from Γ to a point near k = (0.4, 0, −0.39). The least direct gap lies at a point near k = (0.06, −0.04, 0). Here k is in the reciprocal axes of the conventional cell.", "At its size, the gap in r²SCAN is typically 20 to 40% too narrow, by our tests, and can be under half the real one."]}, "run_times": {"relaxation_and_ground_state": ["The learned potential PET-MAD, first guess at the structure, which DFT may not use (32 atoms): 13 s on 4 vCPUs (AMD EPYC).", "r²SCAN single point, 2 runs (32 atoms): 24 s (18 k-points, spin-polarised) and 40 s (72 k-points) on 16 vCPUs (AMD EPYC).", "r²SCAN relaxation (32 atoms, 30 k-points, 5 steps): 63 s on 16 vCPUs (Intel Xeon).", "r²SCAN single point with band energies, 4 runs (32 atoms, 32 k-points): from 29 s (bands at 17 k-points) to 90 s (bands at 135 k-points) on 16 vCPUs (AMD EPYC), summing to 3.8 min.", "Together these used 95 vCPU-minutes."]}}